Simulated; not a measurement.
{"formula": "InVO4", "space_group": "Cmcm", "property": "Seebeck coefficient against doping and temperature", "of": {"carriers": "electrons"}, "method": {"name": "Boltzmann equation at a constant relaxation time, on HSE06's bands with spin–orbit coupling, as our own script fitted them to its levels and r²SCAN's", "program": "The DFT code and BoltzTraP2 26.3.1", "known_error": "In our only tests with gaps over 1 eV in r²SCAN, on three oxides and TiCoSb, whose gaps reach 2.2 eV, it fell short of all 14 measured coefficients, typically by a third."}, "notes": ["BoltzTraP2 interpolated the bands from 132 k-points that symmetry leaves distinct, and misses further points near the edges by about 1 meV.", "Each mass is that of one parabolic band with as many electrons and the same conductivity or Seebeck coefficient.", "The values without an axis are for grains of all orientations side by side.", "While one sign of carrier conducts, the coefficient depends on how the relaxation time changes with energy, and not on its length. The second set of values has scattering in proportion to the density of states, which in doped crystals missed measurements by more, nearly always falling short, and sometimes had the wrong sign.", "Doping only moves the Fermi level in the static crystal's bands, which is crude at 10²¹ per cm³. Phonon drag and polarons are left out, and whether the crystal can be so doped or so heated isn't calculated.", "The remaining notes are on the crystal's structure and ground state.", "In our tests on thirteen oxides of pentavalent V, the gap in r²SCAN was from 13% narrower than the measured one to 30% wider, and more often wider."], "caution": "Some of these results are doubtful; see the notes after them.", "values": {"net_doping_per_cm3": [1e+18, 1e+19, 1e+20, 1e+21], "seebeck_coefficient_microvolt_per_K": {"300 K": [-663, -465, -269, -98], "600 K": [-748, -550, -352, -166], "900 K": [-796, -598, -400, -208]}, "seebeck_coefficient_with_scattering_by_density_of_states_microvolt_per_K": {"300 K": [-623, -425, -229, -59], "600 K": [-699, -500, -303, -116], "900 K": [-746, -548, -350, -158]}, "seebeck_coefficient_by_axis_microvolt_per_K": {"a": {"300 K": [-721, -522, -325, -146], "600 K": [-826, -628, -430, -239], "900 K": [-870, -672, -473, -276]}, "b": {"300 K": [-657, -459, -263, -86], "600 K": [-736, -538, -340, -154], "900 K": [-789, -590, -393, -202]}, "c": {"300 K": [-659, -461, -265, -94], "600 K": [-736, -538, -341, -151], "900 K": [-776, -578, -380, -184]}}, "conductivity_over_relaxation_time_1e18_per_ohm_m_s": {"300 K": [0.012, 0.12, 1.1, 10], "600 K": [0.0095, 0.095, 0.94, 8.5], "900 K": [0.0078, 0.078, 0.78, 7.2]}, "conductivity_over_relaxation_time_by_axis_1e18_per_ohm_m_s": {"a": {"300 K": [0.0026, 0.026, 0.27, 3.4], "600 K": [0.0036, 0.037, 0.37, 4.2], "900 K": [0.0043, 0.043, 0.44, 4.6]}, "b": {"300 K": [0.0086, 0.085, 0.84, 6.8], "600 K": [0.0065, 0.065, 0.64, 5.5], "900 K": [0.0051, 0.051, 0.5, 4.5]}, "c": {"300 K": [0.024, 0.24, 2.3, 20], "600 K": [0.018, 0.18, 1.8, 16], "900 K": [0.014, 0.14, 1.4, 12]}}, "fermi_level_above_the_conduction_band_bottom_eV": {"300 K": [-0.14, -0.08, -0.02, 0.08], "600 K": [-0.34, -0.22, -0.1, 0.05], "900 K": [-0.56, -0.38, -0.2, 0.0]}, "conductivity_mass_in_electron_masses": {"300 K": [2.4, 2.4, 2.5, 2.8], "600 K": [3.0, 3.0, 3.0, 3.3], "900 K": [3.6, 3.6, 3.6, 3.9]}, "seebeck_mass_in_electron_masses": {"300 K": [3.7, 3.7, 3.7, 3.5], "600 K": [3.6, 3.6, 3.6, 3.5], "900 K": [3.5, 3.5, 3.5, 3.4]}, "highest_power_factor_over_relaxation_time_1e10_W_per_m_K2_s": {"300 K": 11, "600 K": 23, "900 K": 31}, "doping_at_that_power_factor_per_cm3": {"300 K": 4e+20, "600 K": 1e+21, "900 K": 1e+21}, "seebeck_coefficient_at_that_power_factor_microvolt_per_K": {"300 K": -154, "600 K": -166, "900 K": -208}, "gap_of_these_bands_eV": 4.71}, "structure": {"cell": {"a": 5.745, "b": 8.523, "c": 6.645}, "sites": [["In", "4a", 0, 0, 0], ["V", "4c", 0, 0.3599, 0.25], ["O", "8f", 0, 0.248, 0.0458], ["O", "8g", 0.2431, 0.9752, 0.25]], "relaxed_in": "r²SCAN", "starting_structure": "a measured one from the Crystallography Open Database"}, "ground_state": {"method": "r²SCAN", "program": "dft", "energy_above_hull_meV_per_atom": 0, "magnetic_order": "none"}, "notes_on_the_results": {"notes": ["The bands are r²SCAN's, corrected by a fit to HSE06's own levels at 42 k-points. Near the edges the fit misses a point that is left out of it by about 4 meV, on average.", "The bands have a gap of 4.71 eV, against a gap of 3.60 eV in r²SCAN with spin–orbit coupling.", "Within 0.3 eV of their bottom, the conduction bands have minima at the zone-boundary point k = (0, 1, 0) (one valley) and at a point near k = (0.6, 0, 0.5) (2 valleys, 0.24 eV higher). Here k is in the reciprocal axes of the conventional cell. Valleys with a barrier of under 15 meV between them count as one.", "The highest power factor is sought among the dopings of 10¹⁷ to 10²¹ per cm³ that give the coefficient the carriers' own sign, and leave the Fermi level within 0.5 eV of the gap. At 600 and 900 K it is still rising at one of those limits."]}, "run_times": {"this_property": ["r²SCAN+SOC single point with band energies, 4 runs (12 atoms, 60 k-points): from 21 s (bands at 12 k-points) to 74 s (bands at 106 k-points) on 16 vCPUs, summing to 2.4 min.", "Gaussian-process model of a hybrid's correction to the bands, 3 runs: 1 s each on 4 vCPUs (Intel Xeon), summing to 3 s.", "HSE06+SOC single point with band energies, 2 runs (12 atoms, 36 k-points, light settings): 4.6 min (bands at 18 k-points) and 8.6 min (bands at 12 k-points) on 16 vCPUs.", "BoltzTraP2, band interpolation and Boltzmann transport (12 atoms, 13 bands, 132 irreducible k-points): 6 s on 4 vCPUs (Intel Xeon).", "BoltzTraP2, band interpolation and search for valleys (12 atoms, 13 bands, 132 irreducible k-points): 2 s on 4 vCPUs (Intel Xeon).", "Together these used 4.2 vCPU-hours."]}}